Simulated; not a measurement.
{"formula": "Sr2ScSbO6", "space_group": "P2_1/c", "property": "Seebeck coefficient against doping and temperature", "of": {"carriers": "holes"}, "method": {"name": "Boltzmann equation at a constant relaxation time, on HSE06's bands with spin–orbit coupling, as our own script fitted them to its levels and r²SCAN's", "program": "The DFT code and BoltzTraP2 26.3.1", "known_error": "In our only tests with gaps over 1 eV in r²SCAN, on three oxides and TiCoSb, whose gaps reach 2.2 eV, it fell short of all 14 measured coefficients, typically by a third. Our checks add no k-points between the lines that a note describes, so a value can occasionally be off by several times what they show, above all where many bands cross near an edge, as in a supercell."}, "notes": ["Each mass is that of one parabolic band with as many holes and the same conductivity or Seebeck coefficient.", "The values without an axis are for grains of all orientations side by side. In so low a symmetry the axes are the conductivity's principal ones, which are found anew at each doping and temperature.", "While one sign of carrier conducts, the coefficient depends on how the relaxation time changes with energy, and not on its length. The second set of values has scattering in proportion to the density of states, which in doped crystals missed measurements by more, nearly always falling short, and sometimes had the wrong sign.", "Doping only moves the Fermi level in the static crystal's bands, which is crude at 10²¹ per cm³. Phonon drag and polarons are left out, and whether the crystal can be so doped or so heated isn't calculated.", "The remaining notes are on the crystal's structure and ground state.", "The gap in r²SCAN is typically 20 to 30% too narrow, by our tests."], "caution": "Some of these results are doubtful; see the notes after them.", "structure": {"cell": {"a": 5.7, "b": 5.689, "c": 9.848, "beta": 125.3}, "sites": [["Sr", "4e", 0.254, 0.0167, 0.7503], ["Sc", "2a", 0, 0, 0], ["Sb", "2d", 0.5, 0, 0.5], ["O", "4e", 0.2001, 0.0074, 0.2568], ["O", "4e", 0.2641, 0.7212, 0.0296], ["O", "4e", 0.3098, 0.2333, 0.0297]], "relaxed_in": "r²SCAN", "starting_structure": "a calculated one from the Materials Project"}, "values": {"net_doping_per_cm3": [1e+18, 1e+19, 1e+20, 1e+21], "seebeck_coefficient_microvolt_per_K": {"300 K": [743, 544, 347, 158], "600 K": [816, 617, 419, 224], "900 K": [856, 658, 459, 262]}, "seebeck_coefficient_with_scattering_by_density_of_states_microvolt_per_K": {"300 K": [704, 506, 308, 123], "600 K": [780, 581, 383, 189], "900 K": [826, 628, 429, 234]}, "seebeck_coefficient_by_axis_microvolt_per_K": {"best conducting": {"300 K": [743, 545, 347, 158], "600 K": [818, 619, 421, 226], "900 K": [859, 660, 462, 266]}, "second": {"300 K": [740, 541, 344, 154], "600 K": [809, 611, 412, 216], "900 K": [848, 649, 451, 254]}, "third": {"300 K": [746, 548, 351, 163], "600 K": [821, 623, 424, 229], "900 K": [862, 664, 465, 269]}}, "conductivity_over_relaxation_time_1e18_per_ohm_m_s": {"300 K": [0.012, 0.12, 1.2, 12], "600 K": [0.0099, 0.099, 0.99, 9.4], "900 K": [0.0082, 0.082, 0.82, 7.9]}, "conductivity_over_relaxation_time_by_axis_1e18_per_ohm_m_s": {"best conducting": {"300 K": [0.014, 0.14, 1.3, 13], "600 K": [0.011, 0.11, 1.1, 10], "900 K": [0.0092, 0.091, 0.91, 8.8]}, "second": {"300 K": [0.013, 0.13, 1.3, 12], "600 K": [0.01, 0.1, 1.0, 9.7], "900 K": [0.0083, 0.082, 0.82, 7.8]}, "third": {"300 K": [0.01, 0.1, 1.0, 9.6], "600 K": [0.0085, 0.085, 0.84, 8.1], "900 K": [0.0072, 0.072, 0.71, 6.9]}}, "fermi_level_below_the_valence_band_top_eV": {"300 K": [-0.16, -0.1, -0.04, 0.03], "600 K": [-0.38, -0.26, -0.14, -0.01], "900 K": [-0.62, -0.44, -0.26, -0.07]}, "conductivity_mass_in_electron_masses": {"300 K": [2.3, 2.3, 2.3, 2.4], "600 K": [2.8, 2.8, 2.9, 3.0], "900 K": [3.4, 3.4, 3.5, 3.6]}, "seebeck_mass_in_electron_masses": {"300 K": [6.9, 6.9, 6.9, 6.6], "600 K": [6.1, 6.1, 6.0, 5.9], "900 K": [5.5, 5.5, 5.5, 5.4]}, "highest_power_factor_over_relaxation_time_1e10_W_per_m_K2_s": {"300 K": 29, "600 K": 47, "900 K": 54}, "doping_at_that_power_factor_per_cm3": {"300 K": 9e+20, "600 K": 1e+21, "900 K": 1e+21}, "seebeck_coefficient_at_that_power_factor_microvolt_per_K": {"300 K": 164, "600 K": 224, "900 K": 262}, "gap_of_these_bands_eV": 5.71}, "ground_state": {"method": "r²SCAN", "program": "dft", "energy_above_hull_meV_per_atom": 0, "magnetic_order": "none"}, "notes_on_the_results": {"notes": ["The bands are r²SCAN's, corrected by a fit to HSE06's own levels at 38 k-points. Near the edges the fit misses a point that is left out of it by about 3 meV, on average.", "The bands have a gap of 5.71 eV, against a gap of 4.54 eV in r²SCAN with spin–orbit coupling.", "Within 0.3 eV of their top, the valence bands have maxima at the zone-boundary point k = (0, 0, 0.5) (one valley, shared by 2 bands), at the zone-boundary point k = (0.5, 0.5, −0.5) (one valley, shared by 2 bands), at Γ (one valley, 0.09 eV lower), at Γ (one valley, 0.15 eV lower) and further off at other points. Here k is in the reciprocal axes of the conventional cell. Valleys with a barrier of under 15 meV between them count as one. Where two bands cross, the interpolation can make the crossing look like a valley.", "The sums count the calculated bands' states within 1.2 eV of the band edges, with BoltzTraP2's limit on the Fermi function's argument (fd._FD_XMAX) set to 60. For the second set, our script finds the mean squared velocity at each energy in bins of 0.005 meV, on up to eight randomly shifted k-meshes.", "BoltzTraP2 interpolated the bands from 899 k-points that symmetry leaves distinct, and misses further points near the edges by about 1 meV. The crystal's lattice planes lie up to 8.0 Å apart, so each k-point near a band edge was put on a line of 12 across the zone, at right angles to those planes. As a check, the sums were repeated with lines of half as many, and with a Fourier series that is smoother from one line to the next, each time with other random shifts. That changes the given tables of Seebeck coefficients and conductivities by 2% or less, with a coefficient's size taken as at least 86 μV/K and at most 500.", "The highest power factor is sought among the dopings of 10¹⁷ to 10²¹ per cm³ that give the coefficient the carriers' own sign, and leave the Fermi level within 0.5 eV of the gap. At 600 and 900 K it is still rising at one of those limits."]}, "run_times": {"this_property": ["r²SCAN+SOC single point with band energies, 13 runs (20 atoms, 36 k-points): from 17 s (bands at 8 k-points) to 5.0 min (bands at 86 k-points) on 16 vCPUs, summing to 18 min.", "Gaussian-process model of a hybrid's correction to the bands, 3 runs: 3 s each on 4 vCPUs (AMD EPYC), summing to 9 s.", "HSE06+SOC single point with band energies, 3 runs (20 atoms, 18 k-points, light settings): from 85 s to 1.7 min (both of those: bands at 9 k-points) on 32 vCPUs (AMD EPYC), summing to 4.8 min.", "BoltzTraP2, band interpolation and Boltzmann transport, 3 runs (20 atoms, 17 bands): from 35 s (899 irreducible k-points) to 41 s (572 irreducible k-points) on 4 vCPUs (AMD EPYC), summing to 1.9 min.", "BoltzTraP2, band interpolation and search for valleys (20 atoms, 17 bands, 305 irreducible k-points): 5 s on 4 vCPUs (AMD EPYC).", "Together these used 7.5 vCPU-hours."]}}